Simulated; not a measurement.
{"step": "Ru(C2H5)* → Ru(C2H4)* + H*", "face": "Ru(10-15)", "about": "Part of a network of reactions for the thermal atomic layer deposition of Ru on itself. The slab was cut from the crystal at rev-vdW-DF2's lattice (a = 2.711, c = 4.276 Å), and is 7.2 Å thick, with its lowest 50% of atoms held. It has narrow (0001) terraces, between steps of both close-packed sorts. In rev-vdW-DF2's tests of this slab with Cl, CO and an adatom, a finer k-mesh than the energies' moved an energy of adsorption by up to 0.01 eV (0.6%), a wider cell (where the site was the same) by 0.01 eV (0.6%), and more held layers by 0.13 eV (7.0%), where the percentages are of those energies' mean size.", "method": "Plane-wave PAW DFT in our DFT code. rev-vdW-DF2 made the structures and vibrations, from starts that learned potentials proposed, and r²SCAN+rVV10, optB88-vdW and RPBE are single points on those structures. optB88-vdW is close kin to rev-vdW-DF2, so their agreement shows little, and RPBE has no dispersion, so it binds large fragments too weakly. A star marks what is adsorbed. Each fragment is alone in its cell on a clean face, where a film that grows is crowded and rough. Energies are electronic, with no zero-point energy unless they say so. The slab is Ru80, with its lowest 40 atoms held, in a cell of 1.35 nm² by 25 Å, with a dipole correction. Its k-mesh is 2×2 shifted for structures and 3×3 for energies, which are extrapolated from a Gaussian smearing of 0.2 eV. Each energy had a search for lower electronic states. rev-vdW-DF2's also tested for a magnet, and the other methods have spin only where it found one. Wavenumbers are with the slab held still, so by the reduced mass the stretch of a bond to one of its atoms is too low, by up to about half where that atom is much the lighter. Reactants and products are each at their lowest found, and apart, from runs that aren't among those timed here. Atoms count as bonded within 1.22 times the sum of their covalent radii plus 0.1 Å, and hollows of different stacking aren't told apart.", "search": "The learned potential PET-MAD began 18 scans and 40 guesses with the bonds half made, and refined the lowest, which it also tried at 24 other places. Another learned potential climbed from 32 copies of the lowest tops. DFT tried 3 of the lowest paths, and a lower one may exist. Moves between sites and conformers are taken to be faster than the step. One calculator jumped between all these structures, which is the likely cause of any warning on its trajectory's energy.", "known_errors": ["Against 15 barriers of small molecules on Ru, Rh, Ir and NiAl, derived from measurements (three are those of functionals that match molecular beams, one of them RPBE), the mean absolute error was 0.41 eV (46% of the mean size) in rev-vdW-DF2, 0.50 (55%) in r²SCAN+rVV10, 0.35 (39%) in optB88-vdW and 0.16 (18%) in RPBE. On average rev-vdW-DF2 put the 7 from the gas 0.56 eV (77%) too low, the 5 splittings on the surface 0.29 eV (31%) too low and the 3 recombinations 0.28 eV (22%) too high. In rev-vdW-DF2, 29 differences between them of over 0.2 eV (0.87 on average) were 58% off, and 86% had the right sign. So rev-vdW-DF2 missed our pass mark (0.2 eV and 25%, with differences under 50% off and 85% right in sign). RPBE met it. Trends between faces are barely tested. No measured case had a halogen, a precursor or a large ligand, or was on Mo or a silicide.", "In all 26 whole reactions that were checked against tabulated enthalpies (of metal halides, carbonyls and RuO₄), all four methods put the way from the gaseous precursor to the film too far uphill, by a mean 1.6 to 1.9 eV a molecule (47% to 57% of the mean size). Their spread doesn't show this error, and how it's shared among the steps is unknown.", "A random 162 steps were searched again on PET-MAD alone, about three times as hard and from another seed. In rev-vdW-DF2 its top was over 0.1 eV lower (about 14% of a typical barrier) in 24, and that much higher in 11. Only 10 of the lower ones were converged saddles that lead to the products, and those were at most 0.5 eV lower.", "As a test of the program alone, VASP made r²SCAN+rVV10 single points on the same structures for 1099 steps of smaller fragments without spin. Its barriers differed from our DFT code's by a mean 0.004 eV (0.6% of their mean size), and by at most 0.03."], "outcome": "The top is a saddle that was converged on DFT's forces, with a negative curvature along its mode. DFT relaxations from its two sides gave the structures before and after it. Those could stop at 0.05 eV/Å, so either may be a shelf and no true minimum.", "top_above_the_reactants_eV": {"rev-vdW-DF2": 0.23, "r²SCAN+rVV10": 0.28, "optB88-vdW": 0.19, "RPBE": 0.11, "range": "0.17 eV, 84% of their mean size (0.09 eV without RPBE)"}, "reaction_energy_eV": {"rev-vdW-DF2": -0.39, "r²SCAN+rVV10": -0.44, "optB88-vdW": -0.39, "RPBE": -0.37, "range": "0.07 eV, 18% of their mean size (0.05 eV without RPBE)", "signs": "agree"}, "rates": {"about": "By transition-state theory, at kT/h over the highest in free energy of the top and the two sides, with no tunnelling, diffusion or count of equivalent paths. Where two fragments meet, a constant is per site, and is to be multiplied by both coverages. The adsorbate's atoms vibrate harmonically on a rigid slab, with imaginary modes and those under 50 cm⁻¹ raised to that, which understates the entropy of what is loosely bound.", "°C": [200, 300, 400], "forward": {"rev-vdW-DF2_zero_point_change_to_the_top_eV": -0.07, "rev-vdW-DF2_prefactor_over_the_top_at_300_°C_per_s": "2.3e+13", "log10_rate_constant_per_s": {"rev-vdW-DF2": [11.6, 12.0, 12.2], "r²SCAN+rVV10": [11.1, 11.5, 11.9], "optB88-vdW": [12.0, 12.3, 12.5], "RPBE": [12.9, 13.1, 13.1], "range": [1.8, 1.6, 1.2], "range_without_RPBE": [0.9, 0.8, 0.6]}}, "backward": {"rev-vdW-DF2_zero_point_change_to_the_top_eV": 0.04, "rev-vdW-DF2_prefactor_over_the_top_at_300_°C_per_s": "2.5e+13", "log10_rate_constant_per_s": {"rev-vdW-DF2": [6.3, 7.6, 8.5], "r²SCAN+rVV10": [5.2, 6.7, 7.7], "optB88-vdW": [6.7, 7.9, 8.8], "RPBE": [7.8, 8.8, 9.5], "range": [2.6, 2.1, 1.8], "range_without_RPBE": [1.5, 1.2, 1.1]}}}, "in_rev-vdW-DF2": {"apart": {"Ru(C2H5)*": "Ru to 5 Ru; C to 2 Ru", "Ru(C2H4)*": "Ru to 5 Ru; C to 2 Ru", "H*": "H to 2 Ru"}, "along_the_path": {"before": {"eV_against_the_top_on_the_structures_mesh": -0.12, "parting_C5–H8_Å": 1.2, "bonded": "Ru to 5 Ru"}, "top": {"eV_against_the_top_on_the_structures_mesh": 0.0, "parting_C5–H8_Å": 1.52, "bonded": "Ru to 5 Ru"}, "after": {"eV_against_the_top_on_the_structures_mesh": -0.35, "parting_C5–H8_Å": 2.37, "bonded": "Ru to 5 Ru; H to 2 Ru"}}, "at_the_top": {"bonds_to_the_slab_Å": {"Ru1–Ru(s)": [2.51, 2.51, 2.66, 2.67, 2.67]}, "own_bonds_Å": {"Ru1–C2": 2.12, "C2–H3": 1.09, "C2–H4": 1.09, "Ru1–C5": 2.26, "C2–C5": 1.44, "C5–H6": 1.09, "C5–H7": 1.09, "Ru1–H8": 1.72}, "bader_charge_e": 0.01, "bader_charges_e": {"Ru1": 0.16, "C2": -0.16, "H3": 0.04, "H4": 0.04, "C5": -0.11, "H6": 0.05, "H7": 0.05, "H8": -0.07}, "work_function_eV": {"clean": 4.87, "with_it": 4.46}, "d_band_centre_of_the_bonded_atoms_when_clean_eV": -1.45, "largest_move_of_a_slab_atom_Å": 0.08, "wavenumbers_cm-1": "825i 54 81 94 145 160 169 300 393 518 665 801 893 977 1070 1136 1200 1402 1438 1688 3009 3022 3083 3106", "structure_Å": "Ru1 0.00 0.00 0.59; C2 -0.97 -0.09 2.47; H3 -1.46 -1.06 2.60; H4 -1.63 0.77 2.60; C5 0.43 0.04 2.81; H6 0.94 -0.83 3.22; H7 0.77 0.99 3.22; H8 1.37 0.12 1.62; Ru(s) -0.21 1.41 -1.48; Ru(s) 0.10 -1.42 -1.48; Ru(s) -2.33 -0.25 -0.69; Ru(s) 2.03 1.57 -0.13; Ru(s) 2.32 -1.10 -0.13"}}, "run_times": ["a search for a fragment's poses with the learned potential PET-MAD (88 atoms): 661 s on 16 vCPUs (Intel Xeon).", "a search for a step's saddles with the learned potential PET-MAD (88 atoms): 843 s on 16 vCPUs (AMD EPYC).", "rev-vdW-DF2 search for a saddle and its ends in our DFT code, with the learned potential PET-MAD choosing the steps, 2 runs (88 atoms): 1,102 to 1,284 s each on 16 vCPUs (AMD EPYC, Intel Xeon).", "rev-vdW-DF2 relaxation of a slab in our DFT code (80 atoms): 45 s on 16 vCPUs (AMD EPYC).", "rev-vdW-DF2 single point on a slab in our DFT code, with a search for lower electronic states, 3 runs (80 to 88 atoms): 31 to 878 s each on 16 vCPUs (AMD EPYC).", "r²SCAN+rVV10 single point on a slab in our DFT code, with a search for lower electronic states, 2 runs (80 to 88 atoms): 170 to 415 s each on 16 vCPUs (AMD EPYC, Intel Xeon).", "optB88-vdW single point on a slab in our DFT code, with a search for lower electronic states, 2 runs (80 to 88 atoms): 45 to 111 s each on 16 vCPUs (AMD EPYC).", "RPBE single point on a slab in our DFT code, with a search for lower electronic states, 2 runs (80 to 88 atoms): 39 to 80 s each on 16 vCPUs (AMD EPYC, Intel Xeon).", "searches for saddles and their ends with a learned potential, and not DFT (88 atoms): 23 s on one shared H100.", "rev-vdW-DF2 force constants of an adsorbate by finite differences in our DFT code, 2 runs (88 atoms): 561 to 1,165 s each on 16 vCPUs (AMD EPYC, Intel Xeon)."]}